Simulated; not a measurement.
{"property": "core-level binding energies and their shifts (XPS)", "surface": "bare Ir(111)", "species": "CH2 (methylene), after a reaction on the surface. It is split into CH (bonded to the surface's Ir) and H (bonded to the surface's Ir). Within the adsorbate 1 C–H bond opened.", "structure_from": "r²SCAN+rVV10 in our DFT code relaxed it, after a search with a learned potential. That search was for the whole adsorbate and met this product on the way, so other products may lie lower, and the barrier to it wasn't calculated. In that functional it lies at -4.93 eV from the clean slab and the free adsorbate.", "series": ["Core levels of the products of the adsorption of CHx on bare Ir(111), changing the number of H", "Core levels of the products of the adsorption of CH2 on the close-packed faces of bare metals, changing the metal"], "slab": "The slab was cut from the bulk crystal, with 4 atomic layers. The lowest 2 are held at the bulk's places. Here its cell has 64 Ir, C and 2 H in all, on 1.02 nm², which makes 0.98 of the added species per nm².", "definition": "A binding energy is the energy that takes one electron out of that atom's core shell, with the other electrons relaxed and the nuclei held, as in the main line of an X-ray photoelectron spectrum (XPS). It counts from the Fermi level. For a shift from a gas, the clean face's work function is added. A shift is this line less the other, so that a positive one is a higher binding energy. Its initial-state part is the change in the depth of the shell's Kohn–Sham level without a hole, and its final-state part is the rest, which is negative where the hole is better screened. Satellites, multiplets and vibrations are left out.", "method": "Plane-wave PAW DFT in VASP 6.6.1, in r²SCAN, RPBE and PBEsol, all on that one structure, with a cutoff of 450 eV, real-space projectors, Gaussian smearing of 0.15 eV, a shifted 3×3 mesh, and the Coulomb kernel cut off across the vacuum. The PAW files are Ir, C and H. Each energy is the difference of two self-consistent total energies, with and without the hole (ΔSCF). The hole is spherical and has no spin, and the rest of the core is frozen. The runs have no spin. The electron goes to the Fermi level. Our own classical correction, for a charge and its mirror image with the calculated dipole, takes out the repulsion of the hole's periodic images. Charges are Bader's, from critic2, and count the hole's own. They're only a rough guide to a shift, since a hole makes its atom's basin swell, and the border between two atoms of one element moves easily. So a species' gain of Bader electrons overstates what the hole draws from the slab, most of all where its atom is bonded to the surface. A bond here is a distance within about 0.4 Å of the sum of two covalent radii.", "scale": "The calculation gives only differences, so each functional is made to match one measured line of each element, which no shift depends on: C 1s at 290.84 eV in CH4 gas (as given by Wang and Chong, 2025); Ir 4f7/2 at 60.8 eV from the Fermi level in iridium (as given by the X-Ray Data Booklet).", "known_errors": "Our lab check was on faces of metals, clean and with atoms or small molecules. r²SCAN missed 19 measured shifts of the substrate's own top atoms by 0.07 eV on average, or 20% of their mean size (RPBE by 0.06 eV and PBEsol by 0.06 eV), and by 0.1 at most, and had the right sign in 15 of the 15 of 0.2 eV or more. It missed 34 binding energies by 0.20 eV on average, or 0.05% (RPBE by 0.26 eV and PBEsol by 0.27 eV), and by 0.7 at most. In a change of those from one species or surface to another it missed by 0.29 eV, or 23% of the changes' mean size. That met our own marks. On the molecules by which we chose the PAW files, r²SCAN's shifts differed on average from those of all-electron PySCF, whose whole core relaxes, by 0.05 eV for C (1%; 10 molecules; 0.03 eV in the final-state part alone). No all-electron calculation has tested the frozen core of Ir. In tests on Al, Cu or Ru, a line moved by 0.02 eV on average and 0.07 at most with the holes twice as far apart, at the same coverage (6 holes, in PBEsol); by 0.01 eV on average and 0.02 at most with a finer k-mesh (6 holes, in PBEsol); by 0.04 eV on average and 0.14 at most with a cutoff of 600 eV and exact projectors (6 holes, in r²SCAN). At the top of a tall species the holes' distance moved one by 0.11 eV. No thicker slab of a metal was tested. No shift of a surface species from a free molecule was checked against measurements, and such a one also has the error of the face's vacuum level. The lines are for this coverage, and include the field of the species in the other cells. In three PBEsol tests outside metals, a quarter of the coverage moved a line by 0.14 to 0.37 eV, or 14 to 27% of the species' change to the vacuum level. A line also depends on its structure: bonds 0.02 Å shorter moved one molecule's Hf 4f by 0.22 eV.", "substrate": {"about": "Its own lines are of a hole in a supercell of 64 atoms of the bulk crystal, at the slab's calculated lattice. The scales' crystals have lattices of their own, so even a pure metal's line can differ a little from the one that sets its scale.", "binding_energy_eV": {"Ir 4f7/2": {"r²SCAN": 60.81, "RPBE": 60.81, "PBEsol": 60.81}}, "clean_face's_work_function_eV": {"r²SCAN": 5.56, "RPBE": 5.35, "PBEsol": 5.64}, "work_function_with_the_species_in_r²SCAN_eV": 5.28}, "lines": [{"line": "C 1s", "atom": "C1", "which_is": "C in CH, bonded to H, and to 3 Ir of the surface", "atoms_like_it_with_itself": 1, "bond_lengths_ang": {"H": [1.09], "surface Ir": [2.0, 2.0, 2.03]}, "height_over_the_clean_face's_outermost_heavy_atom_ang": 1.3, "binding_energy_eV": {"r²SCAN": 283.69, "RPBE": 283.76, "PBEsol": 283.91}, "shifts": [{"from": "free CH4's C bonded to 4 H", "eV": {"r²SCAN": -1.59, "RPBE": -1.72, "PBEsol": -1.28}, "initial-state_part_in_r²SCAN_eV": 3.33, "final-state_part_in_r²SCAN_eV": -4.92}], "in_r²SCAN": {"bader_charge_without_and_with_the_hole_e": [-0.4, -0.96], "species'_gain_of_bader_electrons_with_the_hole": 1.24, "correction_for_the_hole's_images_already_included_eV": 0.0}}, {"line": "Ir 4f7/2", "atom": "Ir2", "which_is": "surface Ir bonded to H and 9 Ir, and to C of the species", "atoms_like_it_with_itself": 1, "bond_lengths_ang": {"H": [1.58], "Ir": "2.70 to 2.87", "species C": [2.03]}, "height_over_the_clean_face's_outermost_heavy_atom_ang": 0.2, "binding_energy_eV": {"r²SCAN": 60.86, "RPBE": 60.84, "PBEsol": 60.81}, "shifts": [{"from": "the substrate's own line", "eV": {"r²SCAN": 0.05, "RPBE": 0.03, "PBEsol": 0.0}, "initial-state_part_in_r²SCAN_eV": -0.19, "final-state_part_in_r²SCAN_eV": 0.24}], "in_r²SCAN": {"bader_charge_without_and_with_the_hole_e": [0.08, -0.11], "correction_for_the_hole's_images_already_included_eV": 0.0}}, {"line": "Ir 4f7/2", "atom": "Ir3", "which_is": "surface Ir bonded to 9 Ir, and to C of the species", "atoms_like_it_with_itself": 2, "bond_lengths_ang": {"Ir": "2.66 to 2.80", "species C": [2.0]}, "height_over_the_clean_face's_outermost_heavy_atom_ang": 0.1, "binding_energy_eV": {"r²SCAN": 60.58, "RPBE": 60.58, "PBEsol": 60.57}, "shifts": [{"from": "the substrate's own line", "eV": {"r²SCAN": -0.23, "RPBE": -0.23, "PBEsol": -0.23}, "initial-state_part_in_r²SCAN_eV": -0.3, "final-state_part_in_r²SCAN_eV": 0.07}], "in_r²SCAN": {"bader_charge_without_and_with_the_hole_e": [0.06, -0.11], "correction_for_the_hole's_images_already_included_eV": 0.0}}], "agreement_of_the_functionals": {"shifts_whose_sign_they_agree_on": 2, "shifts_whose_sign_they_disagree_on": 0, "other_shifts_within_0.1_eV_of_zero_in_one_or_more": 1, "their_mean_span": "0.16 eV, or 26% of the shifts' mean size"}, "clean_face's_top_atoms'_binding_energies_in_r²SCAN_eV": ["Ir bonded to 9 Ir, 0.0 Å deep: 60.34", "Ir bonded to 12 Ir, 2.2 Å deep: 60.96"], "structure": {"about": "In Å, with z along the outward normal. The atoms with lines are numbered, and the rest of the species and the slab's nearest atoms follow.", "cell_ang": [[10.844, 0.0, 0.0], [-5.422, 9.391, 0.0], [0.0, 0.0, 19.0]], "atoms": ["C1 0.00 0.00 0.00", "Ir2 -1.48 -0.85 -1.10", "Ir3 1.32 -0.86 -1.22", "H 0.07 0.04 1.09", "H -2.01 -1.12 0.36", "Ir -0.08 1.57 -1.23", "Ir 2.63 -3.17 -1.30", "Ir 3.98 -0.83 -1.30", "Ir -4.17 -0.83 -1.31", "Ir -2.80 -3.19 -1.31", "Ir 2.62 -0.05 -3.48", "Ir 1.27 -2.39 -3.48", "Ir -0.07 -3.22 -1.31", "Ir 2.67 1.54 -1.31", "Ir -2.83 1.56 -1.31", "Ir -0.08 -0.05 -3.48", "Ir -2.77 -0.05 -3.46", "Ir -1.42 -2.37 -3.46"]}, "run_times": ["the ground state of a slab in VASP, in PBEsol and then RPBE and then r²SCAN (67 atoms): 1,274 s on 16 vCPUs (Intel Xeon).", "a core hole of a slab in VASP, in PBEsol and then RPBE and then r²SCAN, 3 runs (67 atoms): 1,461 to 2,352 s each on 16 vCPUs (AMD EPYC, Intel Xeon)."]}